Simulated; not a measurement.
{"formula": "Ba2Sc2O5", "space_group": "C2/c", "property": "electric field gradients and quadrupole couplings", "method": {"name": "r²SCAN", "program": "dft", "known_error": "In our tests on 74 crystals, 83 quadrupole couplings of various elements lay typically 10% from the measured ones, and within 25% four times in five, though small ones can be far off."}, "notes": ["The gradients are for atoms at rest. Vzz is the tensor's principal value of largest size. A coupling is the size of eQVzz/h, for the isotope's tabulated quadrupole moment Q (Stone, IAEA, INDC(NDS)-0833, 2021). A site's number counts its element's sites in the structure's order.", "The remaining notes are on the crystal's structure and ground state.", "The gap in r²SCAN is typically 20 to 30% too narrow, by our tests."], "caution": "Some of these results are doubtful; see the notes after them.", "values": {"sites": {"Ba": {"Vzz_1e21_V_per_m2": -13.4, "asymmetry": 0.87, "isotope": "137Ba", "quadrupole_coupling_size_MHz": 76.7, "highest_NQR_line_MHz": 42.9}, "Sc": {"Vzz_1e21_V_per_m2": -6.05, "asymmetry": 0.28, "Vzz_axis": "at 16° to its shortest bond (to O)", "isotope": "45Sc", "quadrupole_coupling_size_MHz": 32.2, "highest_NQR_line_MHz": 6.84}, "O1": {"Vzz_1e21_V_per_m2": 1.84, "asymmetry": 0.86, "isotope": "17O", "quadrupole_coupling_size_MHz": 1.14, "highest_NQR_line_MHz": 0.308}, "O2": {"Vzz_1e21_V_per_m2": -1.93, "asymmetry": 0.17, "isotope": "17O", "quadrupole_coupling_size_MHz": 1.19, "highest_NQR_line_MHz": 0.356}, "O3": {"Vzz_1e21_V_per_m2": -0.74, "asymmetry": 0.86, "isotope": "17O", "quadrupole_coupling_size_MHz": 0.46, "highest_NQR_line_MHz": 0.125}, "O4": {"Vzz_1e21_V_per_m2": -2.63, "asymmetry": 0.65, "isotope": "17O", "quadrupole_coupling_size_MHz": 1.63, "highest_NQR_line_MHz": 0.456}}}, "structure": {"cell": {"a": 9.441, "b": 8.231, "c": 8.165, "beta": 91.52}, "sites": [["Ba", "8f", 0.2419, 0.4498, 0.3106], ["Sc", "8f", 0.0325, 0.2365, 0.0173], ["O", "4a", 0, 0, 0], ["O", "4c", 0.25, 0.25, 0], ["O", "4e", 0, 0.2841, 0.25], ["O", "8f", 0.1217, 0.3466, 0.5947]], "relaxed_in": "r²SCAN", "starting_structure": "a calculated one from the Materials Project"}, "ground_state": {"method": "r²SCAN", "program": "dft", "energy_above_hull_meV_per_atom": 145, "magnetic_order": "none"}, "notes_on_the_results": {"notes": ["Where the asymmetry is near 1, Vzz's sign and axis say little.", "The remaining notes are on the crystal's structure and ground state.", "Another structure of this formula, one from the Materials Project in space group Pbam, lies 127 meV per atom below the crystal."]}, "run_times": {"this_property": ["r²SCAN single point with electric field gradients (18 atoms, 128 k-points): 9 s on 16 vCPUs (AMD EPYC)."]}}